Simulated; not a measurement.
{"series": "one dangling bond's passivants (at H176, a dangling bond on N, backed by two Si) in a stack of Si₃N₄ on the polar faces of GaN, by the passivant", "what_changes": "the passivant", "about": "These values are gathered from the members' own records, and the series may have further members that aren't given here. A pair of members is compared in the methods that have both. The methods disagree on it if two put it in opposite orders, each by more than any stated margin, and it's otherwise too close to tell if one is within that margin. Signs are counted likewise. A percentage is null where the mean size is within the margin. Agreement between methods doesn't show that they're right.", "quantities": [{"quantity": "the binding energy against the free atoms or radicals, in eV, with the Fermi level at mid-gap in GaN", "methods_and_checks": ["Plane-wave PAW DFT, with waves that fade out about a cutoff of 510 eV and end at 561, the one k-point (¼, ¼, ¼) and 0.01 eV of Gaussian smearing. The meta-GGA r²SCAN and the screened hybrid HSE06 each relaxed all the atoms, at a fixed lattice. The learned potential PET-MAD proposed the forms. Each defect is in its lowest held charge, and a group such as OH is whole unless a note says otherwise. A layer's band edges are calculated apart, in the same functional on a k-mesh, and lined up by the potential at its inner atoms. They are the bulk material's, and lack a thin layer's confinement, though a monolayer's are those of the lone sheet. A crystal's have r²SCAN's shift from spin–orbit coupling, which nothing else has, and a glass's lie in the tails of its bands. Against 10 measured activation energies of H₂'s reaction with dangling bonds and of the H's loss, with zero-point terms, HSE06 was 0.35 eV off on average (16% of their size). That missed our marks, but beat predicting no change between like cases. The others' mean misses were: HISS 0.36 eV (17%), r²SCAN 0.39 eV (18%). At the Si and Ge of a channel, its barriers counted from H₂ in the gas were on average 0.33 eV too low (21%), and its energies to free an H atom 0.48 eV too high (18%). Some of the measured barriers count from H₂ dissolved in the oxide, which could move that first error by 0.1 eV (6%) either way. Those are all in Si, SiGe, SiC or SiO₂, and no other material's, passivant's or step's energy was checked. r²SCAN's anharmonic X–H stretches were on average 2.6% from 12 measured ones, some of them on free surfaces. That failed our check, as it did no better between like cases than predicting no change. Against 10 measured levels of dangling bonds at Si and SiC under SiO₂, HSE06 was 0.58 eV off on average (28% of the gap). That failed our check, as it did no better between like cases than predicting no change. On Si its +1/0 levels were on average 0.31 eV too low (28%), and its 0/−1 levels 0.13 eV too high (12%). On SiC those of a C adatom over a second-layer C, which may not be the measured centre, were 2.01 eV too high (62%). On the hollow site, which was tried afterwards, its +1/0 level was 0.43 eV too low (13%), and its 0/−1 level 0.92 eV too high (28%). Against 46 measured levels of main-group defects in bulk crystals, placed in the middle of such stacks' channels, HSE06 gave a value for 43, and was 0.13 eV off on average (7% of the gap). That missed our marks, but beat predicting no change between like cases. Against 24 measured levels of transition metals placed likewise, HSE06 was 0.18 eV off on average (13% of the gap). That passed our check. Against 9 measured levels in insulators, which are less surely assigned, HSE06 gave a value for 7, and was 0.54 eV off on average (8% of the insulator's calculated gap), mostly too low. That missed our marks, but beat predicting no change between like cases. Against 36 measured valence offsets at insulators, HSE06 was 0.73 eV off on average (36% of their size), mostly too low. That missed our marks, but beat predicting no change between like cases. HSE06's isotropic hyperfine couplings were a median of 22% from 9 measured ones. That missed our marks, but beat predicting no change between like cases. For Si₃N₄ on the polar faces of GaN, the HSE06 barrier for holes from amorphous Si₃N₄ into GaN, at its (0001) face, is 0.10 eV (23%) over the median of 4 laboratories' measurements, which span 1.6 eV. For Si₃N₄ on the polar faces of GaN, the HSE06 barrier for holes from GaN into amorphous Si₃N₄, at its (000-1) face, is 0.51 eV (11% of the latter layer's calculated gap) under the median of 2 laboratories' measurements. At the nitride's K centre (a dangling bond on Si with three N behind it), HSE06 had the neutral's spin on that Si, as measured, at 6 of 6 sites, and the measured negative U at 2 of 6 sites (with no value at 1). The mean of its two levels was 1.22 eV too low (27% of the gap). This is no independent check. "], "members": [{"member": "F", "note": "At mid-gap HSE06 has the charge +1 when bare, and +1 with the passivant. The stack was built round an H atom at this site, so a larger passivant may have less room than one that was there as the insulator grew. In HSE06's charge +2 the passivant has left the defect's own atoms, and bonds to Si209. In HSE06's charge +1 the passivant has left the defect's own atoms, and bonds to Si209. In HSE06's charge 0 the passivant has left the defect's own atoms, and bonds to Si209. With the passivant: In HSE06's charge +2, +1 and 0 every held start rebonded, so that the defect left the site at which it was made, or spread into the glass.", "HSE06": 5.62, "HISS": 6.16, "r²SCAN": 5.72}, {"member": "H", "note": "At mid-gap HSE06 has the charge +1 when bare, and 0 with the passivant. At the valence edge the capped site is only metastable, as HSE06 puts it 3.53 eV over the bare defect and a separate proton. The energies given are the capped site's, and no form with the H as a proton beside the bare defect is counted.", "HSE06": 3.89, "HISS": 4.1, "r²SCAN": 4.1}], "agreement": {"margin": 0.05, "all methods": {"on_each_member's_sign": {"agree": 2, "disagree": 0}, "on_each_pair's_order": {"agree": 1, "disagree": 0}}, "HISS against HSE06": {"on_each_member's_sign": {"agree": 2, "disagree": 0}, "on_each_pair's_order": {"agree": 1, "disagree": 0}, "mean_difference": 0.375, "mean_absolute_difference_as_percent_of_the_mean_size": 7.9, "mean_absolute_difference_in_changes_between_members_as_percent_of_their_mean_size": 19.1}, "r²SCAN against HSE06": {"on_each_member's_sign": {"agree": 2, "disagree": 0}, "on_each_pair's_order": {"agree": 1, "disagree": 0}, "mean_difference": 0.155, "mean_absolute_difference_as_percent_of_the_mean_size": 3.3, "mean_absolute_difference_in_changes_between_members_as_percent_of_their_mean_size": 6.4}}}, {"quantity": "the energy that passivation takes up, in eV, with atoms exchanged with their elements and the Fermi level at mid-gap in GaN", "methods_and_checks": ["Plane-wave PAW DFT, with waves that fade out about a cutoff of 510 eV and end at 561, the one k-point (¼, ¼, ¼) and 0.01 eV of Gaussian smearing. The meta-GGA r²SCAN and the screened hybrid HSE06 each relaxed all the atoms, at a fixed lattice. The learned potential PET-MAD proposed the forms. Each defect is in its lowest held charge, and a group such as OH is whole unless a note says otherwise. A layer's band edges are calculated apart, in the same functional on a k-mesh, and lined up by the potential at its inner atoms. They are the bulk material's, and lack a thin layer's confinement, though a monolayer's are those of the lone sheet. A crystal's have r²SCAN's shift from spin–orbit coupling, which nothing else has, and a glass's lie in the tails of its bands. Against 10 measured activation energies of H₂'s reaction with dangling bonds and of the H's loss, with zero-point terms, HSE06 was 0.35 eV off on average (16% of their size). That missed our marks, but beat predicting no change between like cases. The others' mean misses were: HISS 0.36 eV (17%), r²SCAN 0.39 eV (18%). At the Si and Ge of a channel, its barriers counted from H₂ in the gas were on average 0.33 eV too low (21%), and its energies to free an H atom 0.48 eV too high (18%). Some of the measured barriers count from H₂ dissolved in the oxide, which could move that first error by 0.1 eV (6%) either way. Those are all in Si, SiGe, SiC or SiO₂, and no other material's, passivant's or step's energy was checked. r²SCAN's anharmonic X–H stretches were on average 2.6% from 12 measured ones, some of them on free surfaces. That failed our check, as it did no better between like cases than predicting no change. Against 10 measured levels of dangling bonds at Si and SiC under SiO₂, HSE06 was 0.58 eV off on average (28% of the gap). That failed our check, as it did no better between like cases than predicting no change. On Si its +1/0 levels were on average 0.31 eV too low (28%), and its 0/−1 levels 0.13 eV too high (12%). On SiC those of a C adatom over a second-layer C, which may not be the measured centre, were 2.01 eV too high (62%). On the hollow site, which was tried afterwards, its +1/0 level was 0.43 eV too low (13%), and its 0/−1 level 0.92 eV too high (28%). Against 46 measured levels of main-group defects in bulk crystals, placed in the middle of such stacks' channels, HSE06 gave a value for 43, and was 0.13 eV off on average (7% of the gap). That missed our marks, but beat predicting no change between like cases. Against 24 measured levels of transition metals placed likewise, HSE06 was 0.18 eV off on average (13% of the gap). That passed our check. Against 9 measured levels in insulators, which are less surely assigned, HSE06 gave a value for 7, and was 0.54 eV off on average (8% of the insulator's calculated gap), mostly too low. That missed our marks, but beat predicting no change between like cases. Against 36 measured valence offsets at insulators, HSE06 was 0.73 eV off on average (36% of their size), mostly too low. That missed our marks, but beat predicting no change between like cases. HSE06's isotropic hyperfine couplings were a median of 22% from 9 measured ones. That missed our marks, but beat predicting no change between like cases. For Si₃N₄ on the polar faces of GaN, the HSE06 barrier for holes from amorphous Si₃N₄ into GaN, at its (0001) face, is 0.10 eV (23%) over the median of 4 laboratories' measurements, which span 1.6 eV. For Si₃N₄ on the polar faces of GaN, the HSE06 barrier for holes from GaN into amorphous Si₃N₄, at its (000-1) face, is 0.51 eV (11% of the latter layer's calculated gap) under the median of 2 laboratories' measurements. At the nitride's K centre (a dangling bond on Si with three N behind it), HSE06 had the neutral's spin on that Si, as measured, at 6 of 6 sites, and the measured negative U at 2 of 6 sites (with no value at 1). The mean of its two levels was 1.22 eV too low (27% of the gap). This is no independent check. "], "members": [{"member": "F", "note": "At mid-gap HSE06 has the charge +1 when bare, and +1 with the passivant. The stack was built round an H atom at this site, so a larger passivant may have less room than one that was there as the insulator grew. In HSE06's charge +2 the passivant has left the defect's own atoms, and bonds to Si209. In HSE06's charge +1 the passivant has left the defect's own atoms, and bonds to Si209. In HSE06's charge 0 the passivant has left the defect's own atoms, and bonds to Si209. With the passivant: In HSE06's charge +2, +1 and 0 every held start rebonded, so that the defect left the site at which it was made, or spread into the glass.", "HSE06": -4.85, "HISS": -5.51, "r²SCAN": -4.87}, {"member": "H", "note": "At mid-gap HSE06 has the charge +1 when bare, and 0 with the passivant. At the valence edge the capped site is only metastable, as HSE06 puts it 3.53 eV over the bare defect and a separate proton. The energies given are the capped site's, and no form with the H as a proton beside the bare defect is counted.", "HSE06": -1.62, "HISS": -1.83, "r²SCAN": -1.77}, {"member": "O in place of the N", "note": "At mid-gap HSE06 has the charge +1 when bare, and 0 with the passivant. With the passivant: In HSE06's charge +2, −1 and −2 every held start rebonded, so that the defect left the site at which it was made, or spread into the glass. A level to a charge that stayed includes that rearrangement, which needn't be undone when the carrier returns.", "HSE06": -3.96, "HISS": -4.38, "r²SCAN": -4.14}, {"member": "S in place of the N", "note": "At mid-gap HSE06 has the charge +1 when bare, and 0 with the passivant. With the passivant: In HSE06's charge +2, −1 and −2 every held start rebonded, so that the defect left the site at which it was made, or spread into the glass. A level to a charge that stayed includes that rearrangement, which needn't be undone when the carrier returns.", "HSE06": -1.39, "HISS": -1.77, "r²SCAN": -1.43}, {"member": "Se in place of the N", "note": "At mid-gap HSE06 has the charge +1 when bare, and +1 with the passivant. With the passivant: In HSE06's charge +2 every held start rebonded, so that the defect left the site at which it was made, or spread into the glass. A level to a charge that stayed includes that rearrangement, which needn't be undone when the carrier returns.", "HSE06": -0.87, "HISS": -1.17, "r²SCAN": -0.83}], "agreement": {"margin": 0.05, "all methods": {"on_each_member's_sign": {"agree": 5, "disagree": 0}, "on_each_pair's_order": {"agree": 10, "disagree": 0}}, "HISS against HSE06": {"on_each_member's_sign": {"agree": 5, "disagree": 0}, "on_each_pair's_order": {"agree": 10, "disagree": 0}, "mean_difference": -0.394, "mean_absolute_difference_as_percent_of_the_mean_size": 15.5, "mean_absolute_difference_in_changes_between_members_as_percent_of_their_mean_size": 9.7}, "r²SCAN against HSE06": {"on_each_member's_sign": {"agree": 5, "disagree": 0}, "on_each_pair's_order": {"agree": 10, "disagree": 0}, "mean_difference": -0.07, "mean_absolute_difference_as_percent_of_the_mean_size": 3.4, "mean_absolute_difference_in_changes_between_members_as_percent_of_their_mean_size": 5.4}}}, {"quantity": "the level +2/+1 with the passivant, in eV over the valence edge of GaN", "methods_and_checks": ["Plane-wave PAW DFT, with waves that fade out about a cutoff of 510 eV and end at 561, the one k-point (¼, ¼, ¼) and 0.01 eV of Gaussian smearing. The meta-GGA r²SCAN and the screened hybrid HSE06 each relaxed all the atoms, at a fixed lattice. The learned potential PET-MAD proposed the forms. Each defect is in its lowest held charge, and a group such as OH is whole unless a note says otherwise. A layer's band edges are calculated apart, in the same functional on a k-mesh, and lined up by the potential at its inner atoms. They are the bulk material's, and lack a thin layer's confinement, though a monolayer's are those of the lone sheet. A crystal's have r²SCAN's shift from spin–orbit coupling, which nothing else has, and a glass's lie in the tails of its bands. Against 10 measured activation energies of H₂'s reaction with dangling bonds and of the H's loss, with zero-point terms, HSE06 was 0.35 eV off on average (16% of their size). That missed our marks, but beat predicting no change between like cases. The others' mean misses were: HISS 0.36 eV (17%), r²SCAN 0.39 eV (18%). At the Si and Ge of a channel, its barriers counted from H₂ in the gas were on average 0.33 eV too low (21%), and its energies to free an H atom 0.48 eV too high (18%). Some of the measured barriers count from H₂ dissolved in the oxide, which could move that first error by 0.1 eV (6%) either way. Those are all in Si, SiGe, SiC or SiO₂, and no other material's, passivant's or step's energy was checked. r²SCAN's anharmonic X–H stretches were on average 2.6% from 12 measured ones, some of them on free surfaces. That failed our check, as it did no better between like cases than predicting no change. Against 10 measured levels of dangling bonds at Si and SiC under SiO₂, HSE06 was 0.58 eV off on average (28% of the gap). That failed our check, as it did no better between like cases than predicting no change. On Si its +1/0 levels were on average 0.31 eV too low (28%), and its 0/−1 levels 0.13 eV too high (12%). On SiC those of a C adatom over a second-layer C, which may not be the measured centre, were 2.01 eV too high (62%). On the hollow site, which was tried afterwards, its +1/0 level was 0.43 eV too low (13%), and its 0/−1 level 0.92 eV too high (28%). Against 46 measured levels of main-group defects in bulk crystals, placed in the middle of such stacks' channels, HSE06 gave a value for 43, and was 0.13 eV off on average (7% of the gap). That missed our marks, but beat predicting no change between like cases. Against 24 measured levels of transition metals placed likewise, HSE06 was 0.18 eV off on average (13% of the gap). That passed our check. Against 9 measured levels in insulators, which are less surely assigned, HSE06 gave a value for 7, and was 0.54 eV off on average (8% of the insulator's calculated gap), mostly too low. That missed our marks, but beat predicting no change between like cases. Against 36 measured valence offsets at insulators, HSE06 was 0.73 eV off on average (36% of their size), mostly too low. That missed our marks, but beat predicting no change between like cases. HSE06's isotropic hyperfine couplings were a median of 22% from 9 measured ones. That missed our marks, but beat predicting no change between like cases. For Si₃N₄ on the polar faces of GaN, the HSE06 barrier for holes from amorphous Si₃N₄ into GaN, at its (0001) face, is 0.10 eV (23%) over the median of 4 laboratories' measurements, which span 1.6 eV. For Si₃N₄ on the polar faces of GaN, the HSE06 barrier for holes from GaN into amorphous Si₃N₄, at its (000-1) face, is 0.51 eV (11% of the latter layer's calculated gap) under the median of 2 laboratories' measurements. At the nitride's K centre (a dangling bond on Si with three N behind it), HSE06 had the neutral's spin on that Si, as measured, at 6 of 6 sites, and the measured negative U at 2 of 6 sites (with no value at 1). The mean of its two levels was 1.22 eV too low (27% of the gap). This is no independent check. "], "members": [{"member": "F", "note": "The stack was built round an H atom at this site, so a larger passivant may have less room than one that was there as the insulator grew. In HSE06's charge +2 the passivant has left the defect's own atoms, and bonds to Si209. In HSE06's charge +1 the passivant has left the defect's own atoms, and bonds to Si209. In HSE06's charge 0 the passivant has left the defect's own atoms, and bonds to Si209. With the passivant: In HSE06's charge +2, +1 and 0 every held start rebonded, so that the defect left the site at which it was made, or spread into the glass.", "HSE06": 0.78, "HISS": 0.96, "TASK": 0.35, "r²SCAN": 0.26}, {"member": "O in place of the N", "note": "With the passivant: In HSE06's charge +2, −1 and −2 every held start rebonded, so that the defect left the site at which it was made, or spread into the glass. A level to a charge that stayed includes that rearrangement, which needn't be undone when the carrier returns.", "HSE06": 0.66, "HISS": 1.01, "TASK": -0.31}, {"member": "S in place of the N", "note": "In HSE06 these two charges are never the lowest together. With the passivant: In HSE06's charge +2, −1 and −2 every held start rebonded, so that the defect left the site at which it was made, or spread into the glass. A level to a charge that stayed includes that rearrangement, which needn't be undone when the carrier returns.", "HSE06": 1.46, "HISS": 1.78, "TASK": 0.83, "r²SCAN": 0.73}, {"member": "Se in place of the N", "note": "With the passivant: In HSE06's charge +2 every held start rebonded, so that the defect left the site at which it was made, or spread into the glass. A level to a charge that stayed includes that rearrangement, which needn't be undone when the carrier returns.", "HSE06": 1.44, "HISS": 1.74, "TASK": 0.87, "r²SCAN": 0.76}], "agreement": {"margin": 0.05, "HISS against HSE06": {"on_each_member's_sign": {"agree": 4, "disagree": 0}, "on_each_pair's_order": {"agree": 4, "disagree": 0, "too_close_to_tell": 2}, "mean_difference": 0.287, "mean_absolute_difference_as_percent_of_the_mean_size": 26.5, "mean_absolute_difference_in_changes_between_members_as_percent_of_their_mean_size": 17.3}, "TASK against HSE06": {"on_each_member's_sign": {"agree": 3, "disagree": 1}, "on_each_pair's_order": {"agree": 5, "disagree": 0, "too_close_to_tell": 1}, "mean_difference": -0.65, "mean_absolute_difference_as_percent_of_the_mean_size": 59.9, "mean_absolute_difference_in_changes_between_members_as_percent_of_their_mean_size": 54.9}, "r²SCAN against HSE06": {"on_each_member's_sign": {"agree": 3, "disagree": 0}, "on_each_pair's_order": {"agree": 2, "disagree": 0, "too_close_to_tell": 1}, "mean_difference": -0.643, "mean_absolute_difference_as_percent_of_the_mean_size": 52.4, "mean_absolute_difference_in_changes_between_members_as_percent_of_their_mean_size": 30.9}}}, {"quantity": "the level +1/0 with the passivant, in eV over the valence edge of GaN", "methods_and_checks": ["Plane-wave PAW DFT, with waves that fade out about a cutoff of 510 eV and end at 561, the one k-point (¼, ¼, ¼) and 0.01 eV of Gaussian smearing. The meta-GGA r²SCAN and the screened hybrid HSE06 each relaxed all the atoms, at a fixed lattice. The learned potential PET-MAD proposed the forms. Each defect is in its lowest held charge, and a group such as OH is whole unless a note says otherwise. A layer's band edges are calculated apart, in the same functional on a k-mesh, and lined up by the potential at its inner atoms. They are the bulk material's, and lack a thin layer's confinement, though a monolayer's are those of the lone sheet. A crystal's have r²SCAN's shift from spin–orbit coupling, which nothing else has, and a glass's lie in the tails of its bands. Against 10 measured activation energies of H₂'s reaction with dangling bonds and of the H's loss, with zero-point terms, HSE06 was 0.35 eV off on average (16% of their size). That missed our marks, but beat predicting no change between like cases. The others' mean misses were: HISS 0.36 eV (17%), r²SCAN 0.39 eV (18%). At the Si and Ge of a channel, its barriers counted from H₂ in the gas were on average 0.33 eV too low (21%), and its energies to free an H atom 0.48 eV too high (18%). Some of the measured barriers count from H₂ dissolved in the oxide, which could move that first error by 0.1 eV (6%) either way. Those are all in Si, SiGe, SiC or SiO₂, and no other material's, passivant's or step's energy was checked. r²SCAN's anharmonic X–H stretches were on average 2.6% from 12 measured ones, some of them on free surfaces. That failed our check, as it did no better between like cases than predicting no change. Against 10 measured levels of dangling bonds at Si and SiC under SiO₂, HSE06 was 0.58 eV off on average (28% of the gap). That failed our check, as it did no better between like cases than predicting no change. On Si its +1/0 levels were on average 0.31 eV too low (28%), and its 0/−1 levels 0.13 eV too high (12%). On SiC those of a C adatom over a second-layer C, which may not be the measured centre, were 2.01 eV too high (62%). On the hollow site, which was tried afterwards, its +1/0 level was 0.43 eV too low (13%), and its 0/−1 level 0.92 eV too high (28%). Against 46 measured levels of main-group defects in bulk crystals, placed in the middle of such stacks' channels, HSE06 gave a value for 43, and was 0.13 eV off on average (7% of the gap). That missed our marks, but beat predicting no change between like cases. Against 24 measured levels of transition metals placed likewise, HSE06 was 0.18 eV off on average (13% of the gap). That passed our check. Against 9 measured levels in insulators, which are less surely assigned, HSE06 gave a value for 7, and was 0.54 eV off on average (8% of the insulator's calculated gap), mostly too low. That missed our marks, but beat predicting no change between like cases. Against 36 measured valence offsets at insulators, HSE06 was 0.73 eV off on average (36% of their size), mostly too low. That missed our marks, but beat predicting no change between like cases. HSE06's isotropic hyperfine couplings were a median of 22% from 9 measured ones. That missed our marks, but beat predicting no change between like cases. For Si₃N₄ on the polar faces of GaN, the HSE06 barrier for holes from amorphous Si₃N₄ into GaN, at its (0001) face, is 0.10 eV (23%) over the median of 4 laboratories' measurements, which span 1.6 eV. For Si₃N₄ on the polar faces of GaN, the HSE06 barrier for holes from GaN into amorphous Si₃N₄, at its (000-1) face, is 0.51 eV (11% of the latter layer's calculated gap) under the median of 2 laboratories' measurements. At the nitride's K centre (a dangling bond on Si with three N behind it), HSE06 had the neutral's spin on that Si, as measured, at 6 of 6 sites, and the measured negative U at 2 of 6 sites (with no value at 1). The mean of its two levels was 1.22 eV too low (27% of the gap). This is no independent check. "], "members": [{"member": "F", "note": "The stack was built round an H atom at this site, so a larger passivant may have less room than one that was there as the insulator grew. In HSE06's charge +2 the passivant has left the defect's own atoms, and bonds to Si209. In HSE06's charge +1 the passivant has left the defect's own atoms, and bonds to Si209. In HSE06's charge 0 the passivant has left the defect's own atoms, and bonds to Si209. With the passivant: In HSE06's charge +2, +1 and 0 every held start rebonded, so that the defect left the site at which it was made, or spread into the glass.", "HSE06": 2.34, "HISS": 2.68, "TASK": 1.95, "r²SCAN": 1.76}, {"member": "O in place of the N", "note": "With the passivant: In HSE06's charge +2, −1 and −2 every held start rebonded, so that the defect left the site at which it was made, or spread into the glass. A level to a charge that stayed includes that rearrangement, which needn't be undone when the carrier returns.", "HSE06": 0.8, "HISS": 0.98, "TASK": 0.36}, {"member": "S in place of the N", "note": "In HSE06 these two charges are never the lowest together. With the passivant: In HSE06's charge +2, −1 and −2 every held start rebonded, so that the defect left the site at which it was made, or spread into the glass. A level to a charge that stayed includes that rearrangement, which needn't be undone when the carrier returns.", "HSE06": 1.45, "HISS": 1.78, "TASK": 0.91, "r²SCAN": 0.94}, {"member": "Se in place of the N", "note": "With the passivant: In HSE06's charge +2 every held start rebonded, so that the defect left the site at which it was made, or spread into the glass. A level to a charge that stayed includes that rearrangement, which needn't be undone when the carrier returns.", "HSE06": 1.66, "HISS": 2.07, "TASK": 1.1, "r²SCAN": 1.12}], "agreement": {"margin": 0.05, "HISS against HSE06": {"on_each_member's_sign": {"agree": 4, "disagree": 0}, "on_each_pair's_order": {"agree": 6, "disagree": 0}, "mean_difference": 0.315, "mean_absolute_difference_as_percent_of_the_mean_size": 20.2, "mean_absolute_difference_in_changes_between_members_as_percent_of_their_mean_size": 14.5}, "TASK against HSE06": {"on_each_member's_sign": {"agree": 4, "disagree": 0}, "on_each_pair's_order": {"agree": 6, "disagree": 0}, "mean_difference": -0.482, "mean_absolute_difference_as_percent_of_the_mean_size": 30.9, "mean_absolute_difference_in_changes_between_members_as_percent_of_their_mean_size": 12.6}, "r²SCAN against HSE06": {"on_each_member's_sign": {"agree": 3, "disagree": 0}, "on_each_pair's_order": {"agree": 3, "disagree": 0}, "mean_difference": -0.543, "mean_absolute_difference_as_percent_of_the_mean_size": 29.9, "mean_absolute_difference_in_changes_between_members_as_percent_of_their_mean_size": 7.9}}}, {"quantity": "the level 0/−1 with the passivant, in eV over the valence edge of GaN", "methods_and_checks": ["Plane-wave PAW DFT, with waves that fade out about a cutoff of 510 eV and end at 561, the one k-point (¼, ¼, ¼) and 0.01 eV of Gaussian smearing. The meta-GGA r²SCAN and the screened hybrid HSE06 each relaxed all the atoms, at a fixed lattice. The learned potential PET-MAD proposed the forms. Each defect is in its lowest held charge, and a group such as OH is whole unless a note says otherwise. A layer's band edges are calculated apart, in the same functional on a k-mesh, and lined up by the potential at its inner atoms. They are the bulk material's, and lack a thin layer's confinement, though a monolayer's are those of the lone sheet. A crystal's have r²SCAN's shift from spin–orbit coupling, which nothing else has, and a glass's lie in the tails of its bands. Against 10 measured activation energies of H₂'s reaction with dangling bonds and of the H's loss, with zero-point terms, HSE06 was 0.35 eV off on average (16% of their size). That missed our marks, but beat predicting no change between like cases. The others' mean misses were: HISS 0.36 eV (17%), r²SCAN 0.39 eV (18%). At the Si and Ge of a channel, its barriers counted from H₂ in the gas were on average 0.33 eV too low (21%), and its energies to free an H atom 0.48 eV too high (18%). Some of the measured barriers count from H₂ dissolved in the oxide, which could move that first error by 0.1 eV (6%) either way. Those are all in Si, SiGe, SiC or SiO₂, and no other material's, passivant's or step's energy was checked. r²SCAN's anharmonic X–H stretches were on average 2.6% from 12 measured ones, some of them on free surfaces. That failed our check, as it did no better between like cases than predicting no change. Against 10 measured levels of dangling bonds at Si and SiC under SiO₂, HSE06 was 0.58 eV off on average (28% of the gap). That failed our check, as it did no better between like cases than predicting no change. On Si its +1/0 levels were on average 0.31 eV too low (28%), and its 0/−1 levels 0.13 eV too high (12%). On SiC those of a C adatom over a second-layer C, which may not be the measured centre, were 2.01 eV too high (62%). On the hollow site, which was tried afterwards, its +1/0 level was 0.43 eV too low (13%), and its 0/−1 level 0.92 eV too high (28%). Against 46 measured levels of main-group defects in bulk crystals, placed in the middle of such stacks' channels, HSE06 gave a value for 43, and was 0.13 eV off on average (7% of the gap). That missed our marks, but beat predicting no change between like cases. Against 24 measured levels of transition metals placed likewise, HSE06 was 0.18 eV off on average (13% of the gap). That passed our check. Against 9 measured levels in insulators, which are less surely assigned, HSE06 gave a value for 7, and was 0.54 eV off on average (8% of the insulator's calculated gap), mostly too low. That missed our marks, but beat predicting no change between like cases. Against 36 measured valence offsets at insulators, HSE06 was 0.73 eV off on average (36% of their size), mostly too low. That missed our marks, but beat predicting no change between like cases. HSE06's isotropic hyperfine couplings were a median of 22% from 9 measured ones. That missed our marks, but beat predicting no change between like cases. For Si₃N₄ on the polar faces of GaN, the HSE06 barrier for holes from amorphous Si₃N₄ into GaN, at its (0001) face, is 0.10 eV (23%) over the median of 4 laboratories' measurements, which span 1.6 eV. For Si₃N₄ on the polar faces of GaN, the HSE06 barrier for holes from GaN into amorphous Si₃N₄, at its (000-1) face, is 0.51 eV (11% of the latter layer's calculated gap) under the median of 2 laboratories' measurements. At the nitride's K centre (a dangling bond on Si with three N behind it), HSE06 had the neutral's spin on that Si, as measured, at 6 of 6 sites, and the measured negative U at 2 of 6 sites (with no value at 1). The mean of its two levels was 1.22 eV too low (27% of the gap). This is no independent check. "], "members": [{"member": "O in place of the N", "note": "In HSE06 these two charges are never the lowest together. With the passivant: In HSE06's charge +2, −1 and −2 every held start rebonded, so that the defect left the site at which it was made, or spread into the glass. A level to a charge that stayed includes that rearrangement, which needn't be undone when the carrier returns.", "HSE06": 3.83, "HISS": 4.31, "TASK": 3.73, "r²SCAN": 3.23}, {"member": "S in place of the N", "note": "In HSE06 these two charges are never the lowest together. With the passivant: In HSE06's charge +2, −1 and −2 every held start rebonded, so that the defect left the site at which it was made, or spread into the glass. A level to a charge that stayed includes that rearrangement, which needn't be undone when the carrier returns.", "HSE06": 4.31, "HISS": 4.89, "TASK": 4.21, "r²SCAN": 3.7}], "agreement": {"margin": 0.05, "HISS against HSE06": {"on_each_member's_sign": {"agree": 2, "disagree": 0}, "on_each_pair's_order": {"agree": 1, "disagree": 0}, "mean_difference": 0.53, "mean_absolute_difference_as_percent_of_the_mean_size": 13.0, "mean_absolute_difference_in_changes_between_members_as_percent_of_their_mean_size": 20.8}, "TASK against HSE06": {"on_each_member's_sign": {"agree": 2, "disagree": 0}, "on_each_pair's_order": {"agree": 1, "disagree": 0}, "mean_difference": -0.1, "mean_absolute_difference_as_percent_of_the_mean_size": 2.5, "mean_absolute_difference_in_changes_between_members_as_percent_of_their_mean_size": 0.0}, "r²SCAN against HSE06": {"on_each_member's_sign": {"agree": 2, "disagree": 0}, "on_each_pair's_order": {"agree": 1, "disagree": 0}, "mean_difference": -0.605, "mean_absolute_difference_as_percent_of_the_mean_size": 14.9, "mean_absolute_difference_in_changes_between_members_as_percent_of_their_mean_size": 2.1}}}, {"quantity": "the level 0/−2 with the passivant, in eV over the valence edge of GaN", "methods_and_checks": ["Plane-wave PAW DFT, with waves that fade out about a cutoff of 510 eV and end at 561, the one k-point (¼, ¼, ¼) and 0.01 eV of Gaussian smearing. The meta-GGA r²SCAN and the screened hybrid HSE06 each relaxed all the atoms, at a fixed lattice. The learned potential PET-MAD proposed the forms. Each defect is in its lowest held charge, and a group such as OH is whole unless a note says otherwise. A layer's band edges are calculated apart, in the same functional on a k-mesh, and lined up by the potential at its inner atoms. They are the bulk material's, and lack a thin layer's confinement, though a monolayer's are those of the lone sheet. A crystal's have r²SCAN's shift from spin–orbit coupling, which nothing else has, and a glass's lie in the tails of its bands. Against 10 measured activation energies of H₂'s reaction with dangling bonds and of the H's loss, with zero-point terms, HSE06 was 0.35 eV off on average (16% of their size). That missed our marks, but beat predicting no change between like cases. The others' mean misses were: HISS 0.36 eV (17%), r²SCAN 0.39 eV (18%). At the Si and Ge of a channel, its barriers counted from H₂ in the gas were on average 0.33 eV too low (21%), and its energies to free an H atom 0.48 eV too high (18%). Some of the measured barriers count from H₂ dissolved in the oxide, which could move that first error by 0.1 eV (6%) either way. Those are all in Si, SiGe, SiC or SiO₂, and no other material's, passivant's or step's energy was checked. r²SCAN's anharmonic X–H stretches were on average 2.6% from 12 measured ones, some of them on free surfaces. That failed our check, as it did no better between like cases than predicting no change. Against 10 measured levels of dangling bonds at Si and SiC under SiO₂, HSE06 was 0.58 eV off on average (28% of the gap). That failed our check, as it did no better between like cases than predicting no change. On Si its +1/0 levels were on average 0.31 eV too low (28%), and its 0/−1 levels 0.13 eV too high (12%). On SiC those of a C adatom over a second-layer C, which may not be the measured centre, were 2.01 eV too high (62%). On the hollow site, which was tried afterwards, its +1/0 level was 0.43 eV too low (13%), and its 0/−1 level 0.92 eV too high (28%). Against 46 measured levels of main-group defects in bulk crystals, placed in the middle of such stacks' channels, HSE06 gave a value for 43, and was 0.13 eV off on average (7% of the gap). That missed our marks, but beat predicting no change between like cases. Against 24 measured levels of transition metals placed likewise, HSE06 was 0.18 eV off on average (13% of the gap). That passed our check. Against 9 measured levels in insulators, which are less surely assigned, HSE06 gave a value for 7, and was 0.54 eV off on average (8% of the insulator's calculated gap), mostly too low. That missed our marks, but beat predicting no change between like cases. Against 36 measured valence offsets at insulators, HSE06 was 0.73 eV off on average (36% of their size), mostly too low. That missed our marks, but beat predicting no change between like cases. HSE06's isotropic hyperfine couplings were a median of 22% from 9 measured ones. That missed our marks, but beat predicting no change between like cases. For Si₃N₄ on the polar faces of GaN, the HSE06 barrier for holes from amorphous Si₃N₄ into GaN, at its (0001) face, is 0.10 eV (23%) over the median of 4 laboratories' measurements, which span 1.6 eV. For Si₃N₄ on the polar faces of GaN, the HSE06 barrier for holes from GaN into amorphous Si₃N₄, at its (000-1) face, is 0.51 eV (11% of the latter layer's calculated gap) under the median of 2 laboratories' measurements. At the nitride's K centre (a dangling bond on Si with three N behind it), HSE06 had the neutral's spin on that Si, as measured, at 6 of 6 sites, and the measured negative U at 2 of 6 sites (with no value at 1). The mean of its two levels was 1.22 eV too low (27% of the gap). This is no independent check. "], "members": [{"member": "O in place of the N", "note": "With the passivant: In HSE06's charge +2, −1 and −2 every held start rebonded, so that the defect left the site at which it was made, or spread into the glass. A level to a charge that stayed includes that rearrangement, which needn't be undone when the carrier returns.", "HSE06": 3.7, "HISS": 4.2, "TASK": 3.67, "r²SCAN": 3.15}, {"member": "S in place of the N", "note": "With the passivant: In HSE06's charge +2, −1 and −2 every held start rebonded, so that the defect left the site at which it was made, or spread into the glass. A level to a charge that stayed includes that rearrangement, which needn't be undone when the carrier returns.", "HSE06": 4.26, "HISS": 4.8, "TASK": 4.22, "r²SCAN": 3.67}], "agreement": {"margin": 0.05, "HISS against HSE06": {"on_each_member's_sign": {"agree": 2, "disagree": 0}, "on_each_pair's_order": {"agree": 1, "disagree": 0}, "mean_difference": 0.52, "mean_absolute_difference_as_percent_of_the_mean_size": 13.1, "mean_absolute_difference_in_changes_between_members_as_percent_of_their_mean_size": 7.1}, "TASK against HSE06": {"on_each_member's_sign": {"agree": 2, "disagree": 0}, "on_each_pair's_order": {"agree": 1, "disagree": 0}, "mean_difference": -0.035, "mean_absolute_difference_as_percent_of_the_mean_size": 0.9, "mean_absolute_difference_in_changes_between_members_as_percent_of_their_mean_size": 1.8}, "r²SCAN against HSE06": {"on_each_member's_sign": {"agree": 2, "disagree": 0}, "on_each_pair's_order": {"agree": 1, "disagree": 0}, "mean_difference": -0.57, "mean_absolute_difference_as_percent_of_the_mean_size": 14.3, "mean_absolute_difference_in_changes_between_members_as_percent_of_their_mean_size": 7.1}}}, {"quantity": "the level −1/−2 with the passivant, in eV over the valence edge of GaN", "methods_and_checks": ["Plane-wave PAW DFT, with waves that fade out about a cutoff of 510 eV and end at 561, the one k-point (¼, ¼, ¼) and 0.01 eV of Gaussian smearing. The meta-GGA r²SCAN and the screened hybrid HSE06 each relaxed all the atoms, at a fixed lattice. The learned potential PET-MAD proposed the forms. Each defect is in its lowest held charge, and a group such as OH is whole unless a note says otherwise. A layer's band edges are calculated apart, in the same functional on a k-mesh, and lined up by the potential at its inner atoms. They are the bulk material's, and lack a thin layer's confinement, though a monolayer's are those of the lone sheet. A crystal's have r²SCAN's shift from spin–orbit coupling, which nothing else has, and a glass's lie in the tails of its bands. Against 10 measured activation energies of H₂'s reaction with dangling bonds and of the H's loss, with zero-point terms, HSE06 was 0.35 eV off on average (16% of their size). That missed our marks, but beat predicting no change between like cases. The others' mean misses were: HISS 0.36 eV (17%), r²SCAN 0.39 eV (18%). At the Si and Ge of a channel, its barriers counted from H₂ in the gas were on average 0.33 eV too low (21%), and its energies to free an H atom 0.48 eV too high (18%). Some of the measured barriers count from H₂ dissolved in the oxide, which could move that first error by 0.1 eV (6%) either way. Those are all in Si, SiGe, SiC or SiO₂, and no other material's, passivant's or step's energy was checked. r²SCAN's anharmonic X–H stretches were on average 2.6% from 12 measured ones, some of them on free surfaces. That failed our check, as it did no better between like cases than predicting no change. Against 10 measured levels of dangling bonds at Si and SiC under SiO₂, HSE06 was 0.58 eV off on average (28% of the gap). That failed our check, as it did no better between like cases than predicting no change. On Si its +1/0 levels were on average 0.31 eV too low (28%), and its 0/−1 levels 0.13 eV too high (12%). On SiC those of a C adatom over a second-layer C, which may not be the measured centre, were 2.01 eV too high (62%). On the hollow site, which was tried afterwards, its +1/0 level was 0.43 eV too low (13%), and its 0/−1 level 0.92 eV too high (28%). Against 46 measured levels of main-group defects in bulk crystals, placed in the middle of such stacks' channels, HSE06 gave a value for 43, and was 0.13 eV off on average (7% of the gap). That missed our marks, but beat predicting no change between like cases. Against 24 measured levels of transition metals placed likewise, HSE06 was 0.18 eV off on average (13% of the gap). That passed our check. Against 9 measured levels in insulators, which are less surely assigned, HSE06 gave a value for 7, and was 0.54 eV off on average (8% of the insulator's calculated gap), mostly too low. That missed our marks, but beat predicting no change between like cases. Against 36 measured valence offsets at insulators, HSE06 was 0.73 eV off on average (36% of their size), mostly too low. That missed our marks, but beat predicting no change between like cases. HSE06's isotropic hyperfine couplings were a median of 22% from 9 measured ones. That missed our marks, but beat predicting no change between like cases. For Si₃N₄ on the polar faces of GaN, the HSE06 barrier for holes from amorphous Si₃N₄ into GaN, at its (0001) face, is 0.10 eV (23%) over the median of 4 laboratories' measurements, which span 1.6 eV. For Si₃N₄ on the polar faces of GaN, the HSE06 barrier for holes from GaN into amorphous Si₃N₄, at its (000-1) face, is 0.51 eV (11% of the latter layer's calculated gap) under the median of 2 laboratories' measurements. At the nitride's K centre (a dangling bond on Si with three N behind it), HSE06 had the neutral's spin on that Si, as measured, at 6 of 6 sites, and the measured negative U at 2 of 6 sites (with no value at 1). The mean of its two levels was 1.22 eV too low (27% of the gap). This is no independent check. "], "members": [{"member": "O in place of the N", "note": "In HSE06 these two charges are never the lowest together. With the passivant: In HSE06's charge +2, −1 and −2 every held start rebonded, so that the defect left the site at which it was made, or spread into the glass. A level to a charge that stayed includes that rearrangement, which needn't be undone when the carrier returns.", "HSE06": 3.57, "HISS": 4.09, "TASK": 3.61, "r²SCAN": 3.08}, {"member": "S in place of the N", "note": "In HSE06 these two charges are never the lowest together. With the passivant: In HSE06's charge +2, −1 and −2 every held start rebonded, so that the defect left the site at which it was made, or spread into the glass. A level to a charge that stayed includes that rearrangement, which needn't be undone when the carrier returns.", "HSE06": 4.2, "HISS": 4.72, "TASK": 4.23, "r²SCAN": 3.63}], "agreement": {"margin": 0.05, "HISS against HSE06": {"on_each_member's_sign": {"agree": 2, "disagree": 0}, "on_each_pair's_order": {"agree": 1, "disagree": 0}, "mean_difference": 0.52, "mean_absolute_difference_as_percent_of_the_mean_size": 13.4, "mean_absolute_difference_in_changes_between_members_as_percent_of_their_mean_size": 0.0}, "TASK against HSE06": {"on_each_member's_sign": {"agree": 2, "disagree": 0}, "on_each_pair's_order": {"agree": 1, "disagree": 0}, "mean_difference": 0.035, "mean_absolute_difference_as_percent_of_the_mean_size": 0.9, "mean_absolute_difference_in_changes_between_members_as_percent_of_their_mean_size": 1.6}, "r²SCAN against HSE06": {"on_each_member's_sign": {"agree": 2, "disagree": 0}, "on_each_pair's_order": {"agree": 1, "disagree": 0}, "mean_difference": -0.53, "mean_absolute_difference_as_percent_of_the_mean_size": 13.6, "mean_absolute_difference_in_changes_between_members_as_percent_of_their_mean_size": 12.7}}}]}